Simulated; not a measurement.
{"formula": "C3H7ClN6", "space_group": "C2/m", "property": "band gap", "method": {"name": "HSE06, without phonons or spin–orbit coupling, but for the values that name the coupling", "program": "dft", "known_error": "In our tests on crystals of molecules or rare-gas atoms, HSE06's gap was 2 to 4.6 eV narrower than our G₀W₀'s and 3.8 narrower than one measured band gap, though 0.3 above one edge of absorption."}, "notes": ["Coordinates of k are in the reciprocal axes of the conventional cell."], "values": {"band_gap_eV": 5.33, "gap_type": "indirect", "valence_top_at": "Γ", "conduction_bottom_at": "zone-boundary point k = (0, 1, 0)", "least_direct_gap_eV": 5.39, "least_direct_gap_at": "Γ", "band_gap_with_spin_orbit_eV": 5.33}, "structure": {"cell": {"a": 12.207, "b": 17.001, "c": 8.387, "beta": 132.18}, "sites": [["C", "8j", 0.0214, 0.193, 0.2282], ["C", "8j", 0.0645, 0.3096, 0.7584], ["C", "8j", 0.1382, 0.3049, 0.263], ["H", "8j", 0.0727, 0.0867, 0.8114], ["H", "8j", 0.0644, 0.406, 0.3036], ["H", "8j", 0.0926, 0.0833, 0.2428], ["H", "8j", 0.1496, 0.4116, 0.7534], ["H", "8j", 0.1956, 0.1856, 0.7366], ["H", "8j", 0.232, 0.3252, 0.763], ["H", "8j", 0.2324, 0.4033, 0.2598], ["N", "8j", 0.0084, 0.1154, 0.207], ["N", "8j", 0.0412, 0.3477, 0.2582], ["N", "8j", 0.0771, 0.2319, 0.7765], ["N", "8j", 0.1308, 0.227, 0.2495], ["N", "8j", 0.1526, 0.352, 0.7537], ["N", "8j", 0.2392, 0.3439, 0.2807], ["Cl", "4i", 0.2612, 0, 0.9224], ["Cl", "4i", 0.3074, 0, 0.4601]], "relaxed_in": "r²SCAN+rVV10", "starting_structure": "a measured one from the Crystallography Open Database"}, "ground_state": {"method": "r²SCAN+rVV10", "program": "dft", "energy_above_hull_meV_per_atom": 16, "band_gap_eV": 4.4, "magnetic_order": "none"}, "notes_on_the_results": {"notes": ["Spin–orbit coupling doesn't change the gap in r²SCAN on this structure, and so is taken not to change HSE06's."]}, "run_times": {"this_property": ["HSE06 single point with band energies (68 atoms, 12 k-points, bands at 3 k-points): 42 s on 16 vCPUs (Intel Xeon).", "r²SCAN single point, 2 runs (68 atoms): 5 s (16 k-points) and 24 s (72 k-points) on 16 vCPUs.", "r²SCAN single point with band energies, 2 runs (68 atoms, 16 k-points): 11 s (bands at 25 k-points) and 46 s (bands at 60 k-points) on 16 vCPUs.", "r²SCAN+SOC single point with band energies (68 atoms, 16 k-points, with a search for the band edges over many further k-points): 74 s on 16 vCPUs (Intel Xeon).", "Together these used 54 vCPU-minutes.", "Of these, the runs added for a study of the band edges with spin–orbit coupling (methods run: r²SCAN, r²SCAN+SOC) used 43 vCPU-minutes.", "A calculation may also rest on runs that weren't added for it."]}}